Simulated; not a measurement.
{"material": "amorphous Sc₂O₃ on Si", "family": "amorphous insulators on silicon, germanium and other cubic channels", "design": {"channel": "Si", "host": "Sc", "guest": null, "share": 0.2, "nitrogen": 0}, "what": "one periodic stack of amorphous Sc₂O₃ and Si(001), with two interfaces", "formula": "Sc46O85Si88", "method": "A stack is periodic, with two abrupt interfaces on Si(001), and has no native oxide, interlayer, hydrogen or fixed charge. The insulator has just enough extra anions to take the electrons of the faces' cut bonds. The insulator was melted and quenched between the faces by the learned potential PET-MAD, with every mass set to 25 u, under restraints that keep the channel whole, its back bonds free of anions, the anions apart and the film unpolarised. Then r²SCAN relaxed it for up to about eight steps at one k-point, with the channel's inner planes held, and lined up the two sides by the potentials at their atoms. The insulator's edges are medians over 6 cells of the glass alone, which PET-MAD quenched and r²SCAN relaxed. They are from PBE0 with 1/ε∞ of exact exchange, in one snapshot of PET-MAD's zero-point and 300 K vibrations. The channel's edges are HSE06's at r²SCAN's lattice, with the valence edge raised as spin–orbit coupling raises r²SCAN's. The code is our DFT code, but for the channel's lattice and spin–orbit shift and the glass's ε∞, which are VASP's.", "check_against_measurements": {"summary": "This method failed its check, against internal photoemission from one group on 12 channels and photoemission from seven groups on silicon. Between channels, a change in the insulator's conduction edge over the channel's valence edge was 0.68 eV off (root mean square), where 0.5 was allowed and predicting no change gives 0.70. A change of insulator was 0.69 eV off for electrons, against 0.64, and 0.87 for holes, against 0.92. Without silica, both were about twice as far off as predicting no change. Against internal photoemission, the conduction edges of insulators other than silica lay 0.5 eV too low on silicon, on average, and 0.5 eV too high on germanium. Barriers for holes were 0.7 eV too high on average, and Al₂O₃'s and HfO₂'s on silicon 0.9 to 2.3 eV too high. Nine of the alloy channels weren't compared, SiGe among them. The channel's gap, which the barrier for electrons subtracts, is unchecked, as are the density, the permittivity and the bonds.", "properties": {}}, "caveats": ["The potential feels no long-range field, and it sets where the ions near the interface end up, and so the interface's dipole. Melting eight pairs again in r²SCAN moved their mean barriers by up to 0.7 eV, and the standard errors leave that out.", "A stack has a gap if r²SCAN gives it over 0.3 eV at its one k-point. The others are averaged in, and the mean is unsound if they are the majority.", "By our own rule, a cell is partly crystallised if its cations' strongest Bragg peak is over half a perfect crystal's. Glassy ones have 0.15 to 0.4 of it, and some lie between.", "The hybrid's gaps of these glasses can miss those of real films by about 2 eV either way. Silica's is 9.9 eV against a measured 8.9 (Afanas'ev and Stesmans, 2000)."], "against_photoemission": "In this design's mean, the insulator's conduction edge over the channel's valence edge is 0.60 eV below one group's measured value, and the barrier for holes is 0.72 eV above what follows from that group's gap of the insulator.", "this_stack": {"electron_barrier_ev": 1.518, "hole_barrier_ev": 3.142, "r2scan_gap_at_one_k_point_ev": 1.256}, "mean_of_all_stacks": {"electron_barrier_ev": 1.386, "hole_barrier_ev": 3.274, "percent_with_a_gap": 100.0}, "partly_crystallised": false, "strongest_bragg_peak_of_the_cations": 0.428, "mean_atom_of_the_channel_faces": {"bonds_to_insulator_anions": 2.0, "bonds_to_insulator_cations": 0.0, "bonds_along_the_face": 0.0, "share_with_under_four_bonds": 0.0}, "largest_force_left_ev_angstrom": 0.288, "quench_ps": 13.8, "structure_from_learned_potential": {"lattice_angstrom": [[10.88, 0.0, 0.0], [0.0, 10.88, 0.0], [0.0, 0.0, 30.417]], "sites_fractional": [["Si", 0.9929, 0.9826, 0.4441], ["Si", 0.2818, 0.2772, 0.4495], ["Si", 0.9865, 0.4802, 0.4515], ["Si", 0.2781, 0.7807, 0.4516], ["Si", 0.4837, 0.9943, 0.451], ["Si", 0.7802, 0.2708, 0.4447], ["Si", 0.4989, 0.4815, 0.4451], ["Si", 0.7809, 0.7791, 0.4537], ["Si", 0.1283, 0.3758, 0.4057], ["Si", 0.3769, 0.1282, 0.4035], ["Si", 0.1339, 0.8727, 0.4022], ["Si", 0.3812, 0.63, 0.4067], ["Si", 0.6354, 0.3745, 0.3996], ["Si", 0.8846, 0.1265, 0.4017], ["Si", 0.6303, 0.8805, 0.4081], ["Si", 0.88, 0.6288, 0.4075], ["Si", 0.0067, 0.2533, 0.3579], ["Si", 0.2524, 0.0036, 0.358], ["Si", 0.0032, 0.7482, 0.3591], ["Si", 0.252, 0.5051, 0.3603], ["Si", 0.5029, 0.2502, 0.3576], ["Si", 0.7501, 0.003, 0.3593], ["Si", 0.5052, 0.7547, 0.3605], ["Si", 0.7562, 0.5078, 0.3583], ["Si", 0.125, 0.125, 0.313], ["Si", 0.375, 0.375, 0.313], ["Si", 0.125, 0.625, 0.313], ["Si", 0.375, 0.875, 0.313], ["Si", 0.625, 0.125, 0.313], ["Si", 0.875, 0.375, 0.313], ["Si", 0.625, 0.625, 0.313], ["Si", 0.875, 0.875, 0.313], ["Si", 0.0, 0.0, 0.2683], ["Si", 0.25, 0.25, 0.2683], ["Si", 0.0, 0.5, 0.2683], ["Si", 0.25, 0.75, 0.2683], ["Si", 0.5, 0.0, 0.2683], ["Si", 0.75, 0.25, 0.2683], ["Si", 0.5, 0.5, 0.2683], ["Si", 0.75, 0.75, 0.2683], ["Si", 0.125, 0.375, 0.2236], ["Si", 0.375, 0.125, 0.2236], ["Si", 0.125, 0.875, 0.2236], ["Si", 0.375, 0.625, 0.2236], ["Si", 0.625, 0.375, 0.2236], ["Si", 0.875, 0.125, 0.2236], ["Si", 0.625, 0.875, 0.2236], ["Si", 0.875, 0.625, 0.2236], ["Si", 0.0, 0.25, 0.1788], ["Si", 0.25, 0.0, 0.1788], ["Si", 0.0, 0.75, 0.1788], ["Si", 0.25, 0.5, 0.1788], ["Si", 0.5, 0.25, 0.1788], ["Si", 0.75, 0.0, 0.1788], ["Si", 0.5, 0.75, 0.1788], ["Si", 0.75, 0.5, 0.1788], ["Si", 0.125, 0.125, 0.1341], ["Si", 0.375, 0.375, 0.1341], ["Si", 0.125, 0.625, 0.1341], ["Si", 0.375, 0.875, 0.1341], ["Si", 0.625, 0.125, 0.1341], ["Si", 0.875, 0.375, 0.1341], ["Si", 0.625, 0.625, 0.1341], ["Si", 0.875, 0.875, 0.1341], ["Si", 0.9959, 0.0024, 0.089], ["Si", 0.248, 0.2536, 0.0896], ["Si", 0.0003, 0.4995, 0.087], ["Si", 0.2498, 0.7496, 0.0876], ["Si", 0.5008, 0.0001, 0.0889], ["Si", 0.7482, 0.2496, 0.0854], ["Si", 0.503, 0.4964, 0.0874], ["Si", 0.754, 0.7456, 0.0908], ["Si", 0.1252, 0.3734, 0.0417], ["Si", 0.3759, 0.1315, 0.0455], ["Si", 0.1194, 0.877, 0.0441], ["Si", 0.3797, 0.6253, 0.0433], ["Si", 0.622, 0.3705, 0.0369], ["Si", 0.8723, 0.1205, 0.0402], ["Si", 0.6292, 0.8684, 0.0478], ["Si", 0.8702, 0.6226, 0.0419], ["Si", 0.0183, 0.2274, 0.9961], ["Si", 0.2292, 0.027, 0.0046], ["Si", 0.9719, 0.774, 0.9996], ["Si", 0.2728, 0.4843, 0.9987], ["Si", 0.4673, 0.2648, 0.9911], ["Si", 0.7537, 0.9744, 0.9978], ["Si", 0.5249, 0.7353, 0.9995], ["Si", 0.726, 0.5225, 0.9933], ["O", 0.5204, 0.5521, 0.6105], ["O", 0.6209, 0.5701, 0.693], ["O", 0.5128, 0.3471, 0.5463], ["O", 0.2247, 0.5529, 0.9557], ["Sc", 0.2052, 0.0282, 0.9035], ["O", 0.7752, 0.6794, 0.6099], ["O", 0.0383, 0.5953, 0.6812], ["O", 0.4323, 0.766, 0.7147], ["O", 0.1621, 0.8062, 0.6985], ["O", 0.9023, 0.9893, 0.7754], ["O", 0.6677, 0.0132, 0.9573], ["Sc", 0.9881, 0.8617, 0.7202], ["Sc", 0.8853, 0.3372, 0.7959], ["O", 0.8297, 0.9271, 0.8572], ["Sc", 0.2203, 0.3922, 0.6492], ["O", 0.2473, 0.9938, 0.6592], ["Sc", 0.4347, 0.1809, 0.5396], ["Sc", 0.1137, 0.1709, 0.7081], ["O", 0.9793, 0.0463, 0.6935], ["Sc", 0.5659, 0.3275, 0.7962], ["O", 0.4595, 0.0446, 0.7161], ["Sc", 0.9235, 0.8497, 0.9072], ["O", 0.9505, 0.2365, 0.8508], ["O", 0.3158, 0.5795, 0.7756], ["Sc", 0.9603, 0.5956, 0.8166], ["O", 0.4793, 0.1999, 0.9423], ["O", 0.6055, 0.9029, 0.7862], ["O", 0.2818, 0.5239, 0.5488], ["O", 0.058, 0.7296, 0.5871], ["O", 0.4476, 0.2012, 0.8224], ["O", 0.5771, 0.8305, 0.653], ["O", 0.7871, 0.7888, 0.7255], ["O", 0.2508, 0.2377, 0.501], ["O", 0.2019, 0.0503, 0.7469], ["O", 0.2359, 0.7559, 0.5032], ["O", 0.0254, 0.2505, 0.5532], ["O", 0.0401, 0.4738, 0.8912], ["Sc", 0.8871, 0.387, 0.9063], ["Sc", 0.1682, 0.8023, 0.8199], ["Sc", 0.1253, 0.3276, 0.8566], ["O", 0.2634, 0.2813, 0.5915], ["Sc", 0.7582, 0.8136, 0.655], ["O", 0.8765, 0.4948, 0.7553], ["O", 0.4082, 0.9784, 0.8784], ["Sc", 0.661, 0.5657, 0.8412], ["O", 0.6218, 0.6281, 0.9831], ["O", 0.8183, 0.4581, 0.8452], ["O", 0.9625, 0.2788, 0.9511], ["O", 0.0592, 0.2976, 0.6566], ["Sc", 0.4729, 0.8638, 0.8312], ["Sc", 0.4674, 0.2283, 0.7025], ["O", 0.3013, 0.24, 0.6761], ["O", 0.4377, 0.3623, 0.7474], ["O", 0.0234, 0.7313, 0.9512], ["O", 0.8538, 0.4547, 0.6541], ["Sc", 0.6671, 0.4564, 0.6377], ["Sc", 0.4862, 0.9897, 0.9386], ["Sc", 0.243, 0.3978, 0.7762], ["Sc", 0.741, 0.6072, 0.7425], ["Sc", 0.1457, 0.8539, 0.6289], ["Sc", 0.1288, 0.6259, 0.9087], ["Sc", 0.2826, 0.0879, 0.8058], ["O", 0.3853, 0.8828, 0.4664], ["O", 0.4855, 0.8167, 0.9581], ["O", 0.0705, 0.0021, 0.5939], ["Sc", 0.1381, 0.6353, 0.5415], ["O", 0.7268, 0.2428, 0.7761], ["O", 0.3014, 0.0354, 0.5564], ["O", 0.1461, 0.9852, 0.8375], ["O", 0.8882, 0.8834, 0.4583], ["Sc", 0.5748, 0.9037, 0.7173], ["O", 0.9479, 0.8378, 0.6557], ["O", 0.2407, 0.1949, 0.885], ["O", 0.5358, 0.4231, 0.855], ["O", 0.5124, 0.752, 0.5533], ["O", 0.3705, 0.3778, 0.9814], ["Sc", 0.919, 0.0185, 0.6272], ["Sc", 0.1842, 0.629, 0.7187], ["Sc", 0.124, 0.099, 0.5403], ["O", 0.2925, 0.417, 0.8514], ["O", 0.8275, 0.1766, 0.6213], ["Sc", 0.4609, 0.5344, 0.5501], ["O", 0.0578, 0.5177, 0.4969], ["Sc", 0.4097, 0.2824, 0.8791], ["O", 0.1848, 0.2382, 0.7979], ["O", 0.494, 0.1179, 0.6007], ["O", 0.7866, 0.6802, 0.8081], ["O", 0.7805, 0.4812, 0.9463], ["Sc", 0.9652, 0.0509, 0.8425], ["O", 0.7127, 0.2291, 0.4894], ["O", 0.7138, 0.025, 0.6903], ["O", 0.0612, 0.4788, 0.5913], ["O", 0.7471, 0.7446, 0.5036], ["O", 0.0151, 0.7322, 0.8624], ["O", 0.6024, 0.2817, 0.6628], ["Sc", 0.3654, 0.8572, 0.5451], ["O", 0.3296, 0.5644, 0.6774], ["Sc", 0.3165, 0.1172, 0.6209], ["O", 0.3084, 0.786, 0.6034], ["Sc", 0.83, 0.1176, 0.7326], ["O", 0.6016, 0.5278, 0.7798], ["Sc", 0.9238, 0.329, 0.603], ["O", 0.5249, 0.6934, 0.8492], ["O", 0.5679, 0.5223, 0.491], ["Sc", 0.9537, 0.6151, 0.6233], ["Sc", 0.4605, 0.5642, 0.729], ["O", 0.2983, 0.9828, 0.9594], ["O", 0.0214, 0.9955, 0.9062], ["O", 0.5082, 0.0592, 0.498], ["O", 0.9587, 0.2543, 0.7393], ["Sc", 0.659, 0.1135, 0.6319], ["Sc", 0.3035, 0.9221, 0.718], ["O", 0.7571, 0.9377, 0.6018], ["Sc", 0.3806, 0.5752, 0.8398], ["O", 0.2574, 0.6933, 0.8635], ["Sc", 0.6788, 0.3801, 0.5226], ["O", 0.3277, 0.8835, 0.7927], ["O", 0.8699, 0.3862, 0.4639], ["Sc", 0.4448, 0.7033, 0.6421], ["O", 0.0668, 0.445, 0.8051], ["O", 0.06, 0.7238, 0.7727], ["O", 0.8624, 0.8725, 0.9784], ["O", 0.3904, 0.3804, 0.4576], ["O", 0.0605, 0.0342, 0.4867], ["O", 0.1276, 0.1251, 0.9839], ["Sc", 0.6915, 0.7853, 0.5627], ["O", 0.1663, 0.4241, 0.7184], ["Sc", 0.9762, 0.4243, 0.7026], ["Sc", 0.1624, 0.3711, 0.5461], ["Sc", 0.7781, 0.8618, 0.798], ["O", 0.7617, 0.406, 0.5779]]}, "structure_after_r2scan": {"lattice_angstrom": [[10.88, 0.0, 0.0], [0.0, 10.88, 0.0], [0.0, 0.0, 30.417]], "sites_fractional": [["Si", 0.9917, 0.976, 0.4469], ["Si", 0.2727, 0.2732, 0.449], ["Si", 0.9822, 0.4794, 0.4521], ["Si", 0.2753, 0.7704, 0.4458], ["Si", 0.4768, 0.9924, 0.4514], ["Si", 0.7791, 0.2668, 0.4448], ["Si", 0.4907, 0.4753, 0.4462], ["Si", 0.7728, 0.7793, 0.4536], ["Si", 0.1237, 0.3761, 0.4054], ["Si", 0.3727, 0.127, 0.404], ["Si", 0.1293, 0.8713, 0.4016], ["Si", 0.3829, 0.6239, 0.4043], ["Si", 0.6324, 0.3717, 0.401], ["Si", 0.8863, 0.1227, 0.4033], ["Si", 0.6274, 0.8828, 0.4083], ["Si", 0.8749, 0.6283, 0.4087], ["Si", 0.0043, 0.2511, 0.358], ["Si", 0.2504, 0.0017, 0.3577], ["Si", 0.9992, 0.7459, 0.3589], ["Si", 0.2503, 0.5017, 0.3593], ["Si", 0.5008, 0.2486, 0.3579], ["Si", 0.7504, 0.0026, 0.3594], ["Si", 0.5056, 0.7548, 0.3598], ["Si", 0.7537, 0.5054, 0.3588], ["Si", 0.125, 0.125, 0.313], ["Si", 0.375, 0.375, 0.313], ["Si", 0.125, 0.625, 0.313], ["Si", 0.375, 0.875, 0.313], ["Si", 0.625, 0.125, 0.313], ["Si", 0.875, 0.375, 0.313], ["Si", 0.625, 0.625, 0.313], ["Si", 0.875, 0.875, 0.313], ["Si", 0.0, 0.0, 0.2683], ["Si", 0.25, 0.25, 0.2683], ["Si", 0.0, 0.5, 0.2683], ["Si", 0.25, 0.75, 0.2683], ["Si", 0.5, 0.0, 0.2683], ["Si", 0.75, 0.25, 0.2683], ["Si", 0.5, 0.5, 0.2683], ["Si", 0.75, 0.75, 0.2683], ["Si", 0.125, 0.375, 0.2236], ["Si", 0.375, 0.125, 0.2236], ["Si", 0.125, 0.875, 0.2236], ["Si", 0.375, 0.625, 0.2236], ["Si", 0.625, 0.375, 0.2236], ["Si", 0.875, 0.125, 0.2236], ["Si", 0.625, 0.875, 0.2236], ["Si", 0.875, 0.625, 0.2236], ["Si", 0.0, 0.25, 0.1788], ["Si", 0.25, 0.0, 0.1788], ["Si", 0.0, 0.75, 0.1788], ["Si", 0.25, 0.5, 0.1788], ["Si", 0.5, 0.25, 0.1788], ["Si", 0.75, 0.0, 0.1788], ["Si", 0.5, 0.75, 0.1788], ["Si", 0.75, 0.5, 0.1788], ["Si", 0.125, 0.125, 0.1341], ["Si", 0.375, 0.375, 0.1341], ["Si", 0.125, 0.625, 0.1341], ["Si", 0.375, 0.875, 0.1341], ["Si", 0.625, 0.125, 0.1341], ["Si", 0.875, 0.375, 0.1341], ["Si", 0.625, 0.625, 0.1341], ["Si", 0.875, 0.875, 0.1341], ["Si", 0.9942, 0.0046, 0.0888], ["Si", 0.2468, 0.2539, 0.0889], ["Si", 0.9992, 0.5, 0.0875], ["Si", 0.2487, 0.75, 0.0877], ["Si", 0.4983, 0.0018, 0.0893], ["Si", 0.7456, 0.2518, 0.0854], ["Si", 0.5002, 0.498, 0.0873], ["Si", 0.7511, 0.7481, 0.0911], ["Si", 0.1233, 0.3759, 0.0413], ["Si", 0.3747, 0.1299, 0.0441], ["Si", 0.1176, 0.8773, 0.0442], ["Si", 0.3761, 0.6257, 0.0427], ["Si", 0.617, 0.3719, 0.0366], ["Si", 0.867, 0.122, 0.0399], ["Si", 0.6225, 0.8695, 0.0486], ["Si", 0.8665, 0.6221, 0.0433], ["Si", 0.0132, 0.2313, 0.9972], ["Si", 0.2282, 0.0239, 0.0034], ["Si", 0.965, 0.7752, 0.0023], ["Si", 0.2692, 0.4861, 0.9978], ["Si", 0.4621, 0.266, 0.9905], ["Si", 0.7444, 0.9759, 0.999], ["Si", 0.5198, 0.7379, 0.9998], ["Si", 0.7208, 0.5263, 0.995], ["O", 0.5059, 0.5551, 0.6064], ["O", 0.6202, 0.5703, 0.6933], ["O", 0.5039, 0.3207, 0.5492], ["O", 0.2197, 0.5548, 0.9546], ["Sc", 0.15, 0.0668, 0.915], ["O", 0.7606, 0.6722, 0.6111], ["O", 0.0246, 0.581, 0.6753], ["O", 0.4449, 0.7792, 0.7437], ["O", 0.1478, 0.7854, 0.7017], ["O", 0.8853, 0.0073, 0.7813], ["O", 0.6628, 0.0101, 0.9565], ["Sc", 0.9959, 0.8834, 0.7252], ["Sc", 0.8697, 0.348, 0.7979], ["O", 0.8106, 0.9229, 0.8599], ["Sc", 0.1735, 0.342, 0.6397], ["O", 0.2932, 0.9054, 0.6525], ["Sc", 0.4056, 0.1642, 0.5449], ["Sc", 0.0919, 0.1681, 0.7182], ["O", 0.9413, 0.0569, 0.6968], ["Sc", 0.5474, 0.3274, 0.7947], ["O", 0.4284, 0.0384, 0.72], ["Sc", 0.8971, 0.8514, 0.9116], ["O", 0.9409, 0.247, 0.8523], ["O", 0.2979, 0.571, 0.768], ["Sc", 0.9446, 0.6051, 0.8189], ["O", 0.4728, 0.2011, 0.9413], ["O", 0.6082, 0.9291, 0.7894], ["O", 0.2615, 0.4925, 0.5519], ["O", 0.0326, 0.7102, 0.587], ["O", 0.4344, 0.2029, 0.8259], ["O", 0.5602, 0.8187, 0.6626], ["O", 0.7576, 0.7972, 0.7288], ["O", 0.234, 0.2308, 0.4996], ["O", 0.141, 0.0003, 0.7367], ["O", 0.2345, 0.7363, 0.4965], ["O", 0.9966, 0.2356, 0.5511], ["O", 0.0331, 0.4782, 0.891], ["Sc", 0.8794, 0.3881, 0.907], ["Sc", 0.1368, 0.8229, 0.8253], ["Sc", 0.113, 0.3443, 0.854], ["O", 0.229, 0.2383, 0.5862], ["Sc", 0.7451, 0.7974, 0.6589], ["O", 0.8677, 0.5032, 0.7551], ["O", 0.4279, 0.9761, 0.8728], ["Sc", 0.6401, 0.5652, 0.8419], ["O", 0.6204, 0.6343, 0.9824], ["O", 0.8092, 0.4675, 0.8474], ["O", 0.967, 0.2777, 0.9497], ["O", 0.0215, 0.2697, 0.6576], ["Sc", 0.4638, 0.8636, 0.8233], ["Sc", 0.4372, 0.2135, 0.6983], ["O", 0.2614, 0.1978, 0.6745], ["O", 0.4184, 0.3394, 0.7454], ["O", 0.0143, 0.737, 0.9534], ["O", 0.8333, 0.4395, 0.6542], ["Sc", 0.6459, 0.4561, 0.639], ["Sc", 0.4787, 0.989, 0.9346], ["Sc", 0.2423, 0.3839, 0.7697], ["Sc", 0.7275, 0.6114, 0.7457], ["Sc", 0.1269, 0.8214, 0.6309], ["Sc", 0.1153, 0.6333, 0.9105], ["Sc", 0.2771, 0.0915, 0.8203], ["O", 0.3808, 0.8737, 0.4628], ["O", 0.4731, 0.8198, 0.9593], ["O", 0.0831, 1.0, 0.6068], ["Sc", 0.1523, 0.6399, 0.5453], ["O", 0.7124, 0.2538, 0.7797], ["O", 0.2843, 0.0135, 0.5552], ["O", 0.1187, 0.0005, 0.8476], ["O", 0.8835, 0.8793, 0.4601], ["Sc", 0.5693, 0.9126, 0.7229], ["O", 0.9392, 0.8416, 0.6603], ["O", 0.2293, 0.2009, 0.8804], ["O", 0.5285, 0.4182, 0.8559], ["O", 0.5071, 0.7954, 0.5665], ["O", 0.365, 0.3785, 0.9793], ["Sc", 0.91, 0.015, 0.633], ["Sc", 0.18, 0.608, 0.7107], ["Sc", 0.1119, 0.0933, 0.5452], ["O", 0.2851, 0.4136, 0.8429], ["O", 0.8027, 0.1614, 0.6174], ["Sc", 0.4389, 0.4912, 0.5516], ["O", 0.052, 0.51, 0.499], ["Sc", 0.4047, 0.2916, 0.8805], ["O", 0.1819, 0.215, 0.7839], ["O", 0.4614, 0.1046, 0.6069], ["O", 0.7673, 0.6798, 0.8102], ["O", 0.7782, 0.4814, 0.9486], ["Sc", 0.9347, 0.0582, 0.8471], ["O", 0.7118, 0.2207, 0.4892], ["O", 0.6789, 0.0511, 0.6951], ["O", 0.0466, 0.4451, 0.5946], ["O", 0.7281, 0.747, 0.503], ["O", 0.9927, 0.7358, 0.8677], ["O", 0.5761, 0.2839, 0.66], ["Sc", 0.3573, 0.8553, 0.536], ["O", 0.3365, 0.6175, 0.6767], ["Sc", 0.2843, 0.0666, 0.6234], ["O", 0.2713, 0.7492, 0.5845], ["Sc", 0.8047, 0.1259, 0.7376], ["O", 0.5845, 0.524, 0.7797], ["Sc", 0.8959, 0.3108, 0.6021], ["O", 0.5009, 0.6905, 0.8446], ["O", 0.5504, 0.5108, 0.4949], ["Sc", 0.9317, 0.5861, 0.6193], ["Sc", 0.457, 0.6015, 0.7275], ["O", 0.2807, 0.9886, 0.9539], ["O", 0.9779, 0.0096, 0.9128], ["O", 0.4879, 0.0459, 0.5013], ["O", 0.9384, 0.2614, 0.7429], ["Sc", 0.6362, 0.1103, 0.6335], ["Sc", 0.2926, 0.9024, 0.723], ["O", 0.7445, 0.9262, 0.6085], ["Sc", 0.3535, 0.5822, 0.8332], ["O", 0.2287, 0.6899, 0.8589], ["Sc", 0.6664, 0.3675, 0.5223], ["O", 0.2949, 0.9068, 0.7974], ["O", 0.868, 0.382, 0.4641], ["Sc", 0.43, 0.7273, 0.6273], ["O", 0.0556, 0.4451, 0.8027], ["O", 0.017, 0.7561, 0.7805], ["O", 0.8514, 0.8694, 0.9825], ["O", 0.3801, 0.3774, 0.4593], ["O", 0.0575, 0.0164, 0.4917], ["O", 0.1242, 0.1274, 0.9838], ["Sc", 0.6894, 0.7899, 0.5645], ["O", 0.158, 0.4086, 0.7109], ["Sc", 0.9572, 0.419, 0.7023], ["Sc", 0.1264, 0.3628, 0.5391], ["Sc", 0.773, 0.8636, 0.7988], ["O", 0.7475, 0.4057, 0.577]]}, "definitions": "The barrier for holes is the channel's valence edge less the insulator's, and that for electrons is the insulator's conduction edge less the channel's. By our own rule, the glass's valence edge passes over one filled level for every 20 anions, which in oxides usually puts it 0.2 to 0.7 eV under the highest, and with nitrogen can put it further. Its conduction edge passes over up to as many empty levels that are spread over fewer than ten atoms.", "run_times": ["r²SCAN and HSE06 on the channel's crystal in our DFT code (8 atoms): 26 s on 16 vCPUs (Intel Xeon).", "melt, quench and vibrations of the glass with PET-MAD, 6 runs (105 atoms): 959 to 2,937 s each on 4 vCPUs (AMD EPYC, Intel Xeon).", "r²SCAN relaxation of the glass in our DFT code, 6 runs (105 atoms): 75 to 466 s each on 16 vCPUs (AMD EPYC, Intel Xeon).", "levels of the glass in our DFT code, once with HSE06 and twice with dielectric-dependent PBE0, 6 runs (105 atoms): 253 to 497 s each on 16 vCPUs (AMD EPYC).", "melt and quench of the insulator on the channel with PET-MAD, 10 runs (219 atoms): 608 to 1,279 s each on 16 vCPUs (AMD EPYC, Intel Xeon).", "r²SCAN relaxation of the stack in our DFT code, 10 runs (219 atoms): 92 to 233 s each on 16 vCPUs (AMD EPYC, Intel Xeon)."]}